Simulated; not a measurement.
{"formula": "ScMoF6", "space_group": "Fm-3m", "property": "refractive index and optical absorption", "method": {"name": "r²SCAN+U by independent particles, moved to HSE06's gap, without excitons, local fields, phonons or spin–orbit coupling", "program": "dft", "known_error": "We have no test on magnets, and in our tests on 54 other crystals with direct gaps over 1.2 eV, it missed the refractive index measured below the gap by 3% on average."}, "notes": ["Those differ slightly, which adds to the error of any difference between the runs, and can by itself fail a check.", "In a magnet one shift for all transitions is crude, and those within an ion's own shell, which colour many such crystals, are missing. Its magnetic order, with its orbitals, has less symmetry than the given structure, and so adds to any difference between polarisations. Domains, or warmth, would average that part out.", "The onsets share the error of HSE06's gap. In our one test on a magnet of a 4d or 5d metal HSE06's gap was about 2 eV wider than the measured one, and in 44 magnetic insulators of 3d metals it missed by 0.7 eV on average.", "The remaining notes are on the crystal's structure and ground state.", "The gap in r²SCAN+U may be too narrow, but a U on Mo or W can also open a gap in a crystal that is really a metal.", "r²SCAN+U can choose the wrong magnetic order, or give one to a crystal that really has none."], "caution": "Some of these results are doubtful; see the notes after them.", "structure": {"cell": {"a": 8.139}, "sites": [["Sc", "4a", 0, 0, 0], ["Mo", "4b", 0.5, 0.5, 0.5], ["F", "24e", 0.2471, 0, 0]], "relaxed_in": "r²SCAN+U (U = 2.7 eV on Mo)", "starting_structure": "a calculated one, made by putting other elements into a structure from the Materials Project or the Crystallography Open Database and relaxing it with the learned potential PET-OMat"}, "values": {"refractive_index_at_long_wavelengths": 1.52, "electronic_permittivity": 2.3, "refractive_index_at_589_nm": 1.54, "abbe_number": 32, "onset_of_direct_absorption_at_1_per_μm_eV": 4.46, "onset_above_band_gap_eV": 0.45, "onset_of_direct_absorption_at_10_per_μm_eV": 4.49, "direct_absorption_at_589_nm_per_μm": 0, "efficiency_of_an_ideal_solar_cell_0.5_μm_thick_by_direct_absorption_percent": 0.0}, "ground_state": {"method": "r²SCAN+U", "program": "dft", "energy_above_hull_meV_per_atom": 6, "magnetic_order": "antiferromagnetic"}, "notes_on_the_results": {"notes": ["Every transition is moved down by 0.16 eV, which makes the least direct gap 4.16 eV, as in HSE06. The band gap in HSE06 is 4.01 eV, and without phonons nothing is absorbed between the two.", "The transition across r²SCAN+U's least direct gap is forbidden or nearly so: its Kane energy 2|p|²/m is under 0.01 eV. No transition at that point up to 3.0 eV higher has a mean Kane energy of 1 eV.", "Direct absorption that is under 1 per μm, but can still matter in a thick piece, begins at the least direct gap of 4.16 eV.", "Up to 11 eV, the mean ε₂, smoothed, has peaks of 1.9 at 4.6 eV, 3.3 at 8.1 eV, 3.1 at 9.5 eV and 3.2 at 10.3 eV.", "The order of its spins splits polarisations that the given structure makes alike, so the spread of the onsets is unsure, and the birefringence may owe something to that order."]}, "run_times": {"this_property": ["HSE06 single point (16 atoms, 32 k-points, spin-polarised): 15 s on 16 vCPUs (AMD EPYC).", "PBEsol+U single point (16 atoms, 8 k-points, spin-polarised): 6 s on 4 vCPUs (AMD EPYC).", "HSE06 single point (16 atoms, 32 k-points, spin-polarised): 73 s on 16 vCPUs (AMD EPYC).", "r²SCAN+U single point with independent-particle optics, 2 runs (16 atoms, 216 k-points, spin-polarised): 22 s (1 k-point for the optics, 51 empty bands) and 4.8 min (75 empty bands) on 16 vCPUs (AMD EPYC).", "Together these used 1.8 vCPU-hours."]}}